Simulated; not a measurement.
{"property": "migration barrier, by several methods", "host": "ZnO", "host_structure": "wurtzite", "defect": "interstitial Mo", "charge": 4, "unpaired_electrons": 2, "definition": "The highest point of the lowest path that was found on which the guest can travel without end in at least one direction, counted from the defect's lowest form (a form is a relaxed local minimum), at a fixed charge and spin. As for diffusion in equilibrium, the path needn't pass through that form, though a guest that starts there has to get out of it first. The guest may take a host atom's site while that atom stays beside it (within 3.3 Å for the lowest form, unless the path has a lower one, and about 4.7 Å on the way, or 0.3 Å more in the larger cell). It leaves out the energy to form the defect, and any trapping at others. That path is r²SCAN's, for travel within the (0 0 1) plane. A rough first look in r²SCAN tried the charges +6, +5, +4, +3 and +2. This one was taken as the lowest of those over part of the gap. It needn't be the stable one at a given Fermi level.", "in_every_method": "The structures are r²SCAN's, in fixed supercells on the host's r²SCAN lattice, and the other methods' values are at those. A method shares the doubts of those that it builds on. There is no zero-point, thermal or spin–orbit term, and the two functionals have no added dispersion term. The number of unpaired electrons is held. A charged cell has a uniform background, and no correction, which would nearly cancel in a barrier.", "check_against_measurements": "The only measured barriers of interstitials in oxides were of H, Li and He in TiO₂, SnO₂ and In₂O₃. The methods agreed far better with each other than with those. The search can miss a lower form or path, which no later method would mend, and a measured barrier can include trapping or be along a harder direction.", "methods": [{"method": "r²SCAN", "program": "dft", "how": "Plane-wave PAW DFT, on the host's r²SCAN lattice, with the supercell fixed and all atoms free. Forms were relaxed from many starts and joined by climbing-image elastic bands, in r²SCAN at 420 eV, in 96 sites with one mean-value k-point. The search then went on from its low forms and hops in 300 sites with one mean-value k-point. In all it took 158 relaxations and 132 bands in r²SCAN. r²SCAN's barrier is from single points on the deciding structures, at 520 eV with 2×2×2 k-points. Those runs were made earlier, and aren't among the times below.", "known_error": "It missed 5 measured barriers in oxides by 0.42 eV on average (at worst 1.16 too low).", "doubts": ["Some of these results are doubtful; see the notes after them."], "barrier_eV": 1.06, "notes_on_the_results": {"doubts": ["In r²SCAN a form with the displaced host atom further from the guest, or the host further rearranged, lies up to 0.8 eV below the lowest compact form. It isn't the zero here, so the barrier may be too low by that much, or the defect may break up before it travels."]}}, {"method": "HSE06", "program": "dft", "how": "r²SCAN's value, plus the change from r²SCAN to HSE06 in self-consistent single points, in 96 sites at 520 eV with one mean-value k-point.", "known_error": "It missed 5 measured barriers in oxides by 0.44 eV on average (at worst 1.17 too low).", "barrier_eV": 1.13}, {"method": "RPA+ on r²SCAN's orbitals", "program": "dft", "how": "r²SCAN's value, plus the change from r²SCAN to exact exchange with random-phase correlation and a local short-range correction, evaluated once on r²SCAN's orbitals. That is for the whole cell of 96 sites at 500 eV, without the cores' correlation, at the one k-point (½, ½, 0).", "known_error": "It missed 5 measured barriers in oxides by 0.47 eV on average (at worst 1.16 too low). Another k-point moved its change by up to 0.24 eV in a test with a small gap, and by 0.03 or less in four others.", "barrier_eV": 1.18, "each_run_with_its_scf": ["41.4 minutes on 32 vCPUs, with 35 GiB", "44.8 minutes on 32 vCPUs, with 35 GiB"]}, {"method": "RPA+ on HSE06's orbitals", "program": "dft", "how": "HSE06's value, plus the change from HSE06 to exact exchange with random-phase correlation and a local short-range correction, evaluated once on HSE06's orbitals. That is for the whole cell of 96 sites at 500 eV, without the cores' correlation, at the one k-point (½, ½, 0).", "known_error": "It missed 5 measured barriers in oxides by 0.47 eV on average (at worst 1.16 too low). Other k-points moved its change by up to 0.05 eV in five hops in Si and Ge.", "barrier_eV": 1.19, "each_run_with_its_scf": ["68.4 minutes on 60 vCPUs, with 49 GiB", "43.0 minutes on 60 vCPUs, with 49 GiB"]}, {"method": "CCSD(T) embedded in RPA+", "program": "dft", "how": "The value in RPA+ on HSE06's orbitals, plus the change when coupled cluster with singles, doubles and perturbative triples replaces it for a region around the defect, in the same cell and at the same k-point. It keeps about 8 to 11 virtual natural orbitals for each occupied one, with an MP2 correction for more. The rest of the crystal stays in RPA+.", "known_error": "It missed 5 measured barriers in oxides by 0.46 eV on average (at worst 1.13 too low). A larger region or more virtual orbitals moved it by up to 0.03 eV in five simple closed-shell hops.", "why_null": "It wasn't run, since a region of whole shells, with all the nearest neighbours of the atoms that change, would have over about 33 occupied orbitals, the limit that was set for these machines' memory.", "barrier_eV": null}], "structures": {"about": "r²SCAN's places in the smaller cell, in Å, of the atoms near the change, at the minimum and then at the saddle, where like atoms are paired by nearness. The saddle needn't lie beside the minimum, so the arrows needn't show a single hop, and an atom's periodic image may be nearer to the guest than the place that is shown.", "unit_cell_ang": [[3.235, 0.0, 0.0], [-1.618, 2.802, 0.0], [0.0, 0.0, 5.211]], "supercell_ang": [[0.0, 0.0, 10.422], [0.0, 11.207, 0.0], [-9.705, -5.603, 0.0]], "atoms": ["Mo 0.00 0.00 0.00 → 0.11 -1.04 0.60", "Zn 3.59 2.08 -3.66 → 3.39 2.00 -2.72", "Zn 2.23 1.29 -1.80 → 1.38 0.71 -1.43", "O 5.18 2.99 -3.44 → 4.98 2.88 -3.30", "O 3.28 1.90 -0.36 → 3.15 1.78 -0.70", "O -1.53 -0.88 -0.68 → -1.41 -1.01 -0.54", "O 0.09 0.06 1.91 → 0.07 0.03 2.18", "O 0.27 1.82 -0.70 → 0.17 2.04 -0.80", "O 1.71 -0.66 -0.71 → 1.73 -0.92 -0.47", "O 1.75 2.74 -3.21 → 1.74 2.88 -3.30", "O 3.24 0.15 -3.21 → 3.33 0.09 -3.22", "O 3.38 1.96 -5.71 → 3.34 1.96 -5.86", "O 1.72 -2.70 1.89 → 1.26 -2.38 1.68", "O 0.09 0.05 -3.20 → 0.23 0.13 -3.10", "Zn -0.07 1.97 -2.83 → -0.02 2.24 -2.82", "Zn 1.67 -1.04 -2.84 → 1.80 -1.06 -3.28", "Zn 5.20 3.01 -5.48 → 4.98 2.90 -5.28", "O -1.49 -2.72 1.89 → -1.58 -2.60 1.89", "Zn 3.33 -0.02 -5.36 → 3.46 0.14 -5.23", "Zn 1.64 2.91 -5.36 → 1.73 2.91 -5.28", "Zn 3.52 0.02 0.24 → 3.51 -0.01 0.15", "Zn 1.77 3.04 0.23 → 1.69 3.01 0.04", "Zn 1.76 -2.77 -0.05 → 1.86 -3.05 -0.11", "Zn -1.54 -2.85 -0.05 → -1.70 -3.04 -0.06", "Zn 1.74 -0.93 2.67 → 1.86 -0.87 2.89", "O 0.13 -3.62 -0.69 → 0.08 -3.65 -0.66", "Zn -1.63 -0.94 2.64 → -1.74 -0.86 2.84", "Zn 4.96 2.87 -0.02 → 4.85 2.77 -0.07", "Zn 4.97 4.77 -2.66 → 5.00 4.72 -2.64", "Zn 6.61 1.92 -2.66 → 6.56 1.93 -2.69", "Zn 1.72 4.69 -2.64 → 1.74 4.76 -2.67", "Zn -3.25 0.11 -0.05 → -3.14 0.01 -0.01", "Zn 4.92 -0.85 -2.64 → 4.97 -0.87 -2.64", "Zn 0.11 -3.68 2.54 → -0.03 -3.67 2.56", "Zn -1.52 2.92 -0.05 → -1.48 2.81 -0.06"]}, "run_times": ["r²SCAN single point, in the DFT code, 2 runs (97 atoms): 12 to 13 s each on 16 vCPUs (AMD EPYC).", "HSE06 single point, in the DFT code, 2 runs (97 atoms): 134 to 162 s each on 16 vCPUs (AMD EPYC).", "RPA+ single point on r²SCAN's orbitals, in the DFT code, 2 runs (97 atoms): 2,484 to 2,689 s each on 32 vCPUs (AMD EPYC).", "RPA+ single point on HSE06's orbitals, in the DFT code, 2 runs (97 atoms): 2,581 to 4,106 s each on 60 vCPUs (AMD EPYC, Intel Xeon)."]}